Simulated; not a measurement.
{"formula": "SrPtUO6", "space_group": "P-31c", "property": "orbital make-up of the electronic states", "method": {"name": "r²SCAN, with Löwdin's projections of the states", "program": "our DFT code", "known_error": "In our tests on 61 crystals, our DFT code and VASP agreed within 0.05 eV on a centre and 1 point on a share nine times in ten, but another choice of orbitals often changes a share by 10 to 60% of itself, and typically moves a centre by 0.1 eV, or by 0.3 for an early metal's d and 0.7 for a metal's p."}, "notes": ["Our DFT code projects the states on free atoms' orbitals, made orthogonal by Löwdin's method, and our own script averages over energy, so counts and shares are approximate.", "A shell's centre is the mean energy of the middle 80% of its filled states, over all its element's atoms, and its marks are the means around their 10% and 90% points. Its count includes its share of the bonds, so a formally empty shell has one too.", "What a shell has below the lowest energy that is counted, as in the 2s bands of N, O and F, is left out, so its count can be short.", "Energies are from the valence-band top, and states are counted down to −12 eV. A shell may have gaps between its marks, so its centre is a mean and needn't be a level. Weight in a distant band can pull a mark far out, and the centre too.", "In reality the 5f states of U are much changed by spin–orbit coupling and by correlation, which are left out, so their figures are only a rough guide.", "The shares of the highest filled and the lowest empty state are means over any states that are degenerate with them. Those within 0.3 eV can differ, since a flatter band nearby can outweigh that state.", "The rest of the states lies in shells that aren't named, such as most elements' outer s, or in no orbital, as between the atoms. Most metals' empty p shells aren't projected on, so their neighbours' counts and shares take in part of that weight.", "The empty d shell of Sr is projected on for the shares, and not for the counts.", "The d shells of Sr and U are wide enough to take in part of the neighbours' states, so their weight in the filled states can be too high.", "These states are calculated without spin–orbit coupling, which would split Pt 5d.", "The remaining notes are on the crystal's structure and ground state.", "Where empty 5f levels set the gap, that in r²SCAN can be far narrower than a hybrid functional's, and we haven't tested it against measurement.", "With spin–orbit coupling a gap in r²SCAN is usually too narrow, so it needn't be nearer the real one than the gap without."], "structure": {"cell": {"a": 5.351, "c": 11.024}, "sites": [["Sr", "2b", 0, 0, 0], ["Pt", "2c", "1/3", "2/3", 0.25], ["U", "2d", "2/3", "1/3", 0.25], ["O", "12i", 0.0104, 0.3643, 0.1472]], "relaxed_in": "r²SCAN", "starting_structure": "a calculated one from the Alexandria database"}, "values": {"filled_shells": {"Pt 5d": {"electrons_per_atom": 7.6, "centre_eV": -3.93, "lower_mark_eV": -6.1, "upper_mark_eV": -0.5}, "U 6d": {"electrons_per_atom": 1.6, "centre_eV": -4.3, "lower_mark_eV": -6.0, "upper_mark_eV": -1.9}, "U 5f": {"electrons_per_atom": 2.5, "centre_eV": -2.41, "lower_mark_eV": -4.5, "upper_mark_eV": -0.7}, "O 2p": {"electrons_per_atom": 4.7, "centre_eV": -3.09, "lower_mark_eV": -5.7, "upper_mark_eV": -0.9}}, "shares_within_0.3_eV_of_the_valence_band_top_percent": {"O 2p": 60, "Pt 5d": 30, "U 5f": 4, "Sr 4d": 1, "U 6d": 1, "the rest": 3}, "shares_within_0.3_eV_of_the_conduction_band_bottom_percent": {"U 5f": 98, "O 2p": 1, "Pt 5d": 1}, "shares_of_the_highest_filled_state_percent": {"O 2p": 63, "Pt 5d": 28, "U 5f": 4, "the rest": 4}, "shares_of_the_lowest_empty_state_percent": {"U 5f": 99}}, "ground_state": {"method": "r²SCAN", "program": "our DFT code", "energy_above_hull_meV_per_atom": 69, "magnetic_order": "none"}, "run_times": {"this_property": ["Our DFT code, r²SCAN single point with density of states, 2 runs (18 atoms, 108 k-points, 720-point k-mesh for the density of states): 33 to 40 s each on 16 vCPUs (Intel Xeon).", "Of these, the runs added for the analysis of the shells (methods run: r²SCAN) used 8.8 vCPU-minutes.", "Of these, the runs added for the analysis of the band edges (methods run: r²SCAN) used 11 vCPU-minutes.", "A calculation may also rest on runs that weren't added for it."]}}